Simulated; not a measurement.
{"formula": "HfNi7P2", "space_group": "I4/mmm", "property": "plasma frequency and Fermi velocity", "method": {"name": "r²SCAN", "program": "The DFT code and BoltzTraP2 26.3.1", "known_error": "In our tests on 28 metals, its plasma frequencies missed the measured ones by 13% in the median and were mostly too high, most of all in the magnets Fe and FeSn, at 1.7 and 2.6 times the measured."}, "notes": ["BoltzTraP2 interpolated the bands from 3159 irreducible k-points. The sums over the Fermi surface are at 300 K, without spin–orbit coupling. The plasma frequency is Drude's, unscreened. All electrons are taken to have one mean free path λ, which isn't calculated. Correlations that make electrons heavier are left out."], "structure": {"cell": {"a": 3.679, "c": 17.849}, "sites": [["Hf", "2a", 0, 0, 0], ["Ni", "2b", 0, 0, 0.5], ["Ni", "4d", 0, 0.5, 0.25], ["Ni", "8g", 0, 0.5, 0.1061], ["P", "4e", 0, 0, 0.3227]], "relaxed_in": "r²SCAN", "starting_structure": "a calculated one from the Alexandria database"}, "values": {"plasma_frequency_eV": 3.53, "rms_fermi_velocity_1e5_m_per_s": 3.81, "resistivity_times_mean_free_path_1e-16_ohm_m2": 15.9, "lowest_plasma_frequency_eV": 2.44, "highest_plasma_frequency_eV": 3.96, "resistivity_times_mean_free_path_along_best_axis_1e-16_ohm_m2": 12.2, "resistivity_times_mean_free_path_along_worst_axis_1e-16_ohm_m2": 40.5}, "ground_state": {"method": "r²SCAN", "program": "dft", "energy_above_hull_meV_per_atom": 44, "magnetic_order": "none"}, "notes_on_the_results": {"notes": ["The plasma frequency is 3.96 eV in the ab plane and 2.44 along c, with a root mean square of 3.53. On their own k-mesh, these sums have 0.40 states per eV and atom at the Fermi level.", "The resistivity times λ is 12.2 × 10⁻¹⁶ Ω m² in the ab plane and 40.5 along c, with a harmonic mean of 15.9."]}, "run_times": {"this_property": ["r²SCAN single point with band energies (10 atoms, 512 k-points, bands at 72 k-points): 22 s on 4 vCPUs (AMD EPYC).", "r²SCAN single point with band energies, 10 runs (10 atoms, 512 k-points): from 12 s (bands at 180 k-points) to 61 s (bands at 975 k-points) on 16 vCPUs, summing to 4.0 min.", "BoltzTraP2, band interpolation and Boltzmann transport, 5 runs (10 atoms, 6 bands): from 4 s (180 irreducible k-points) to 76 s (3,159 irreducible k-points) on 4 vCPUs (AMD EPYC), summing to 1.7 min.", "Together these used 71 vCPU-minutes."]}}